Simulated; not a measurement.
{"formula": "Ir3PdGa4", "space_group": "P4/mmm", "property": "relaxed structure and formation energy", "method": {"name": "r²SCAN", "program": "our DFT code", "known_error": "On alloys and other crystals with few anions or none in our tests, it missed measured formation enthalpies by 0.05 eV per atom and volumes by 1.5% on average. Its competing phases and elements may have used any of our builds. Put on one zero, their energies agreed within 0.13 meV per atom in nine of ten, but about one magnetic run in fifty ended in another state."}, "notes": ["A learned potential took the relaxation's first steps, and DFT finished it. No distortion of lower symmetry was looked for, except any that an order of spins or orbitals brings, so the crystal may be unstable against one.", "The values with spin–orbit coupling rest on a further run, with no atom moved. All the others leave it out. In our tests on six compounds, our DFT code and VASP differed by 0.01 eV per atom on average in the coupling's effect on the formation energy.", "The hull is built from a list of measured and predicted phases of these elements, in the same method. Most of those were relaxed by a learned potential and then loosely by DFT, which in a few left the potential's cell as it was.", "In our tests the cohesive energies of 22 transition metals missed by 0.4 eV per atom on average, and a compound carries its elements' errors in proportion.", "The states at the Fermi level are averaged over about 0.1 eV.", "A label such as Ir1 counts that element's sites, in the structure's order.", "The formation energy is relative to fcc Ir, fcc Pd (ferromagnetic in r²SCAN, unlike the real metal; the moments lower that metal by about 10 meV per Pd atom) and α-Ga.", "Our list of phases has no other structure of this formula, so none was compared."], "caution": "Some of these results are doubtful; see the notes after them.", "values": {"formation_energy_eV_per_atom": -0.44, "energy_above_hull_meV_per_atom": 58, "cohesive_energy_eV_per_atom": 5.04, "band_gap_eV": 0.0, "states_at_fermi_level_per_eV_per_atom": 0.39, "unenhanced_sommerfeld_coefficient_mJ_per_K2_per_mol_of_atoms": 0.92, "density_g_per_cm3": 14.25, "volume_Å3_per_atom": 14.02, "magnetic_order": "none", "formation_energy_with_spin_orbit_eV_per_atom": -0.419, "band_gap_with_spin_orbit_eV": 0.0, "states_at_fermi_level_with_spin_orbit_per_eV_per_atom": 0.37, "dimensions_of_bonding": 3, "is_polar": false, "nearest_neighbours_Å": {"Ir–Ga": 2.63, "Pd–Ga": 2.63}, "neighbours": {"Ir1": "8 Ga at 2.63 Å and 6 Ir (2 at 2.98 and 4 at 3.07 Å)", "Ir2": "8 Ga at 2.63 Å, 2 Ir at 2.98 Å and 4 Pd at 3.07 Å", "Ir3": "8 Ga at 2.63 Å, 2 Pd at 2.98 Å and 4 Ir at 3.07 Å", "Pd": "8 Ga at 2.63 Å and 6 Ir (2 at 2.98 and 4 at 3.07 Å)", "Ga": "6 Ir at 2.63 Å, 2 Pd at 2.63 Å and 6 Ga (1 at 2.97, 1 at 2.99 and 4 at 3.07 Å)"}, "lowest_mixture_of_other_formulas": [{"formula": "IrGa", "space_group": "C2/m", "share_of_atoms": 0.562, "formation_energy_eV_per_atom": -0.441, "structure_is_by_analogy": true}, {"formula": "Ir3Ga5", "space_group": "P-4n2", "share_of_atoms": 0.25, "formation_energy_eV_per_atom": -0.517, "structure_is_from": "the Materials Project"}, {"formula": "Pd2Ga", "space_group": "Pnma", "share_of_atoms": 0.188, "formation_energy_eV_per_atom": -0.645, "structure_is_from": "the Materials Project"}], "energy_above_that_mixture_meV_per_atom": 58}, "structure": {"cell": {"a": 4.337, "c": 5.962}, "sites": [["Ir", "1a", 0, 0, 0], ["Ir", "1b", 0, 0, 0.5], ["Ir", "1c", 0.5, 0.5, 0], ["Pd", "1d", 0.5, 0.5, 0.5], ["Ga", "4i", 0, 0.5, 0.2507]], "relaxed_in": "r²SCAN", "before_relaxation": {"source": "a calculated one from the Alexandria database", "space_group": "P4/mmm", "cell": {"a": 4.378, "c": 6.047}, "sites": [["Ir", "1a", 0, 0, 0], ["Ir", "1b", 0, 0, 0.5], ["Ir", "1c", 0.5, 0.5, 0], ["Pd", "1d", 0.5, 0.5, 0.5], ["Ga", "4i", 0, 0.5, 0.2505]]}}, "notes_on_the_results": {"notes": ["In a separate calculation of its elastic constants at 0 K, a strain lowered the structure's energy, so it came out mechanically unstable. These values are for it undistorted.", "The IrGa in the mixture lies 11 meV per atom below a measured form, which is in space group Pm-3m (COD 1523837).", "No lower state came from starting with parallel or opposed spins."]}, "run_times": {"relaxation_and_ground_state": ["The learned potential PET-MAD, first guess at the structure, which DFT may not use (8 atoms): 19 s on 4 vCPUs (AMD EPYC).", "Our DFT code, r²SCAN single point, 11 runs: from 7 s (8 atoms, 256 k-points, light settings) to 30 s (16 atoms, 128 k-points, spin-polarised, light settings) on 4 vCPUs (AMD EPYC), summing to 2.8 min.", "Our DFT code, r²SCAN relaxation (8 atoms, 360 k-points, 7 steps): 15 s on 4 vCPUs (AMD EPYC).", "Our DFT code, r²SCAN relaxation (8 atoms, 768 k-points, 4 steps): 7 s on 16 vCPUs (AMD EPYC).", "Our DFT code, r²SCAN single point with band energies (8 atoms, 392 k-points, bands at 193 k-points): 15 s on 4 vCPUs (AMD EPYC).", "Our DFT code, r²SCAN single point with density of states (8 atoms, 245 k-points, 1,960-point k-mesh for the density of states): 11 s on 4 vCPUs (AMD EPYC).", "Our DFT code, r²SCAN+SOC single point with density of states (8 atoms, 245 k-points, 1,960-point k-mesh for the density of states): 19 s on 16 vCPUs (AMD EPYC).", "Together these used 22 vCPU-minutes."]}}